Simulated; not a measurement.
{"formula": "Ti6Al2C", "space_group": "Fm-3m", "property": "shifts of the vibrations at Γ with pressure", "method": {"name": "harmonic modes at Γ, from force constants by displacements in r²SCAN, in cells with 2% less and more volume, with the shape and atoms relaxed, in the same magnetic order", "program": "The DFT code, with our own scripts for the modes and their slopes", "known_error": "In our only test on a metal, Sb, the slope was nearly twice the measured one, while in 14 insulators without moments, half of 62 measured slopes, all under 10 cm⁻¹ per GPa, were met within 0.4."}, "notes": ["A Grüneisen parameter is −d ln ν/d ln V, and a slope is that times the frequency over the bulk modulus, both at zero pressure and 0 K.", "In our tests, two codes' Grüneisen parameters differed by up to 0.15 for lines above 170 cm⁻¹, and mostly by up to 0.4 for those from 90 to 150, and none under 90 was compared. For a line near 90 cm⁻¹ that pressure softens fast, they were −5.9 and −4.4.", "In our tests on 20 non-magnetic metals in r²SCAN, 1.5 times the k-points along each axis changed the highest line's Grüneisen parameter by 3% or less in 18, and by 10 and 14% in the other two.", "The k-points can move a metal's low modes far: in our tests a denser mesh raised one by half in one metal, and made a large imaginary one real in another."], "caution": "Some of these results are doubtful; see the notes after them.", "structure": {"cell": {"a": 8.228}, "sites": [["Ti", "24e", 0.2549, 0, 0], ["Al", "8c", 0.25, 0.25, 0.25], ["C", "4a", 0, 0, 0]], "relaxed_in": "r²SCAN", "starting_structure": "a calculated one from the Alexandria database"}, "values": {"highest_mode_slope_cm-1_per_GPa": 4.8, "highest_mode_gruneisen_parameter": 1.05, "least_gruneisen_parameter_of_modes_from_50_cm-1": -1.1, "modes": [{"frequency_cm-1": 98, "symmetry": "T2g", "allowed_in": "Raman", "gruneisen_parameter": -1.1, "slope_cm-1_per_GPa": -0.8, "kinetic_energy_and_motion": "Ti 71%, Al 29%; bends Ti₆C groups"}, {"frequency_cm-1": 154, "symmetry": "T1g", "allowed_in": "neither Raman nor infrared", "gruneisen_parameter": 1.1, "slope_cm-1_per_GPa": 1.3, "kinetic_energy_and_motion": "Ti 100%; turns Ti₆C groups"}, {"frequency_cm-1": 164, "symmetry": "T1u", "allowed_in": "infrared", "gruneisen_parameter": 5.5, "slope_cm-1_per_GPa": 6.8, "kinetic_energy_and_motion": "Ti 87%; bends Ti₆C groups"}, {"frequency_cm-1": 219, "symmetry": "Eg", "allowed_in": "Raman", "gruneisen_parameter": 1.54, "slope_cm-1_per_GPa": 2.5, "kinetic_energy_and_motion": "Ti 100%; stretches Ti–C antisymmetrically"}, {"frequency_cm-1": 233, "symmetry": "T2u", "allowed_in": "neither Raman nor infrared", "gruneisen_parameter": 1.26, "slope_cm-1_per_GPa": 2.2, "kinetic_energy_and_motion": "Ti 100%; bends Ti₆C groups"}, {"frequency_cm-1": 246, "symmetry": "T2g", "allowed_in": "Raman", "gruneisen_parameter": 2.1, "slope_cm-1_per_GPa": 3.9, "kinetic_energy_and_motion": "Al 71%, Ti 29%"}, {"frequency_cm-1": 273, "symmetry": "T1u", "allowed_in": "infrared", "gruneisen_parameter": 1.64, "slope_cm-1_per_GPa": 3.4, "kinetic_energy_and_motion": "Al 82%, Ti 17%"}, {"frequency_cm-1": 328, "symmetry": "A1g", "allowed_in": "Raman", "gruneisen_parameter": 2.15, "slope_cm-1_per_GPa": 5.3, "kinetic_energy_and_motion": "Ti 100%; stretches Ti–C symmetrically"}, {"frequency_cm-1": 607, "symmetry": "T1u", "allowed_in": "infrared", "gruneisen_parameter": 1.05, "slope_cm-1_per_GPa": 4.8, "kinetic_energy_and_motion": "C 86%; stretches Ti–C antisymmetrically"}], "bulk_modulus_GPa": 133}, "ground_state": {"method": "r²SCAN", "program": "dft", "energy_above_hull_meV_per_atom": 48, "magnetic_order": "ferromagnetic"}, "notes_on_the_results": {"notes": ["In frozen waves, with the same functional and other k-points, the mode nearest to the one at 98 cm⁻¹ lies at 121, so that frequency is doubtful.", "If it's really a metal, free electrons largely hide the infrared lines.", "A separate calculation of its harmonic spectrum, by frozen waves, found no imaginary mode at its own wavevectors.", "The remaining notes are on the crystal's structure and ground state.", "DFT often gives a metal weak moments that the real one lacks, so this one's may not be real."]}, "run_times": {"this_property": ["r²SCAN relaxation in a fixed cell, 3 runs (9 atoms, 9×9×9 k-mesh, spin-polarised): from 8 s (1 step) to 16 s (3 steps) on 16 vCPUs (AMD EPYC), summing to 38 s.", "r²SCAN finite-difference Γ-point phonons with their ground state, 3 runs (9 atoms, 9×9×9 k-mesh, spin-polarised): 2.1 to 3.0 min each on 16 vCPUs, summing to 7.6 min.", "Together these used 2.2 vCPU-hours."]}}